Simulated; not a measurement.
{"formula": "BaGa2Se4", "space_group": "Cccm", "property": "point defect", "of": {"defect": "Se vacancy", "site": ["Se", "8l", 0.2405, 0.9131, 0]}, "method": {"name": "DD-RSH-CAM supercell at one k-point, with the atoms held where r²SCAN+rVV10 left them after a search in PBEsol, and corrected for its size", "program": "VASP 6.6.1, with our DFT code for the band gap and the permittivities, and pydefect 0.10.1 for the correction", "known_error": "Seven anion vacancies' levels were 0.2 eV from measured ones on average."}, "notes": ["Charges from +2 to −2 were calculated, in a supercell of 56 atoms whose images lie 12.5 Å apart. There, at one mean-value k-point, away from Γ, VASP relaxed 15 defect structures with PBEsol, and then, with r²SCAN+rVV10, the best at each charge that the defect held. A relaxation stops, often at its first step in the second functional, once it is predicted to gain under 4 meV more in the first or 8 meV in the second, and that gain is counted. One that runs out of steps may have up to 50 meV left. The size correction (after Kumagai and Oba) uses a static permittivity of 8.0 to 10.9 by axis. Of two sites it is on the one that is lowest at a charge of +2, by 0.15 eV in PBEsol. Its other charges were started only there, and on another site its levels may differ.", "Only the nearest neighbours are listed, so longer bonds may be left out.", "The remaining notes are on the crystal's structure and ground state.", "The gap in r²SCAN+rVV10 is typically 20 to 30% too narrow, by our tests."], "caution": "Some of these results are doubtful; see the notes after them.", "structure": {"cell": {"a": 6.269, "b": 11.285, "c": 11.334}, "sites": [["Ba", "4a", 0, 0, 0.25], ["Ga", "8l", 0.0007, 0.2573, 0], ["Se", "8k", 0.25, 0.25, 0.163], ["Se", "8l", 0.2405, 0.9131, 0]], "relaxed_in": "r²SCAN+rVV10", "starting_structure": "a calculated one from the Materials Project"}, "values": {"host_band_gap_eV": 3.44, "stable_charges": [2, 1, 0, -1, -2], "transition_levels": [{"charges": "+2/+1", "above_valence_band_eV": 1.45, "below_conduction_band_eV": 2.0}, {"charges": "+1/0", "above_valence_band_eV": 1.62, "below_conduction_band_eV": 1.82}, {"charges": "0/-1", "above_valence_band_eV": 3.25, "below_conduction_band_eV": 0.2}, {"charges": "-1/-2", "above_valence_band_eV": 3.29, "below_conduction_band_eV": 0.16}]}, "ground_state": {"method": "r²SCAN+rVV10", "program": "our DFT code", "energy_above_hull_meV_per_atom": 0, "magnetic_order": "none"}, "notes_on_the_results": {"notes": ["VASP then ran DD-RSH-CAM on five of the defect's structures and on the perfect cell, with the atoms held. Those are the states that were stable in r²SCAN or might become so, and the hybrid hasn't tested any other charge. The valence-band top is the perfect cell's highest level, moved by r²SCAN's step from its k-point to the true top, and the gap of 3.4 eV is DD-RSH-CAM's by our DFT code. DD-RSH-CAM's share of exact exchange falls from 100% at short range to 18% at long range, which is the inverse of the crystal's electronic permittivity, and is half way between at 0.4 Å.", "As the Fermi level rises through the gap, the defect's charge goes from +2 to +1, then 0, then −1, then −2. (+2/+1) lies 1.45 eV above the valence-band top and 2.00 eV below the conduction-band bottom. (+1/0) lies 1.62 eV above the valence-band top and 1.82 eV below the conduction-band bottom. (0/−1) lies 3.25 eV above the valence-band top and 0.20 eV below the conduction-band bottom. (−1/−2) lies 3.29 eV above the valence-band top and 0.16 eV below the conduction-band bottom.", "Counting from the valence-band top, the study from r²SCAN+rVV10's energies, in HSE06's gap of 2.8 eV, has (+2/+1) at 0.89 eV; (+1/0) at 1.10 eV; (0/−1) at 2.62 eV; (−1/−2) at 2.74 eV. That puts (+2/+1) 1.92 eV, (+1/0) 1.71 eV, (0/−1) 0.19 eV and (−1/−2) 0.07 eV below HSE06's conduction-band bottom.", "At a charge of +2, one Ga atom nearby moves 1.3 Å away from the site, and then has 4 Se at 2.37 to 2.65 Å. At a charge of +1, with one unpaired electron and 51% of the atoms' spin on one Ga, one Ga atom nearby moves 1.2 Å away from the site, and then has 4 Se at 2.33 to 2.72 Å. At a charge of 0, its 2 nearest Ga (at first 2.40 to 2.45 Å away) move about 0.2 Å inwards. At a charge of −1, with one unpaired electron and 53% of the atoms' spin on two Ga, its 2 nearest Ga (at first 2.40 to 2.45 Å away) move about 0.35 Å inwards. At a charge of −2, its 2 nearest Ga (at first 2.40 to 2.45 Å away) move about 0.5 Å inwards.", "That near the conduction-band bottom, and at so high a charge, (−1/−2) may not lie in the gap at all, given the error of the correction for the cell's size.", "The charges +1 and −1 are stable by 0.09 eV at most, which is within this method's error, so they may not all be stable."]}, "run_times": {"this_property": ["Our DFT code, r²SCAN DFPT permittivity and Born charges with their ground state (14 atoms, 48 k-points, further k-points of its own for the field's response): 32 s on 16 vCPUs (AMD EPYC).", "Our DFT code, RPA@r²SCAN dielectric matrix at one q-point with its ground state (14 atoms, 3 k-points, 1,672 empty bands, 150 eV screening cutoff): 2.0 min on 16 vCPUs (Intel Xeon).", "Our DFT code, DD-RSH-CAM single point (14 atoms, 24 k-points): 2.4 min on 16 vCPUs (Intel Xeon).", "Our DFT code, DD-RSH-CAM's screened stand-in single point with band energies (14 atoms, 24 k-points, bands at 2 k-points): 3.6 min on 16 vCPUs (Intel Xeon).", "Our DFT code, r²SCAN single point, 2 runs (14 atoms): 8 s (24 k-points) and 24 s (108 k-points) on 4 vCPUs.", "Our DFT code, r²SCAN single point with band energies, 3 runs (14 atoms, 24 k-points): from 9 s (bands at 6 k-points) to 20 s (bands at 50 k-points) on 4 vCPUs, summing to 45 s.", "Our DFT code, HSE06 single point with band energies (14 atoms, 24 k-points, bands at 2 k-points): 2.6 min on 16 vCPUs (Intel Xeon).", "Our DFT code, r²SCAN single point with band energies (14 atoms, 75 k-points, bands at 4 k-points): 24 s on 4 vCPUs (Intel Xeon).", "Our DFT code, r²SCAN DFPT Γ-point phonons, permittivity and Born charges with their ground state (14 atoms, 48 k-points, further k-points of its own for the field's response): 2.1 min on 16 vCPUs (Intel Xeon).", "pydefect, finite-size charge corrections, 19 runs: 2 to 3 s each on 4 vCPUs, summing to 40 s.", "Its runs, timed or not, include those on the perfect crystal, and the semilocal search for the defect's structures."]}}